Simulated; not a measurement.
{"formula": "LaTa3O9", "space_group": "P2_1/m", "property": "pair of antisites", "of": {"defect": "La and Ta on each other's sites", "charge": 0}, "method": {"name": "r²SCAN supercell, relaxed in a fixed cell", "program": "dft", "known_error": "It wasn't checked against measurement; in our tests larger cells changed it by up to 0.52 eV, and may change it by more where the two atoms aren't neighbours or leave their sites."}, "notes": ["Two nearby atoms of unlike elements, from among La and Ta, were exchanged in a supercell of 104 atoms that repeats every 11.2 Å, and all atoms were relaxed in the fixed cell.", "Only the neutral defect was calculated, though in a crystal with a gap a charged one may cost less.", "An element's sites are numbered in the order in which the structure lists them.", "The values leave out spin–orbit coupling.", "The remaining notes are on the crystal's structure and ground state.", "In a wide-gap oxide of Ti, V, Nb, Ta, Mo or W, the gap in r²SCAN is typically 0 to 15% below the measured edge of absorption, by our tests."], "values": {"energy_to_exchange_two_nearby_atoms_eV": 5.0}, "structure": {"cell": {"a": 5.489, "b": 7.6, "c": 8.212, "beta": 92.32}, "sites": [["La", "2e", 0.0332, 0.25, 0.4348], ["Ta", "2a", 0, 0, 0], ["Ta", "4f", 0.4751, 0.0068, 0.6999], ["O", "2e", 0.0785, 0.25, 0.9875], ["O", "2e", 0.3637, 0.25, 0.6641], ["O", "2e", 0.449, 0.25, 0.3121], ["O", "4f", 0.1595, 0.5504, 0.7888], ["O", "4f", 0.27, 0.535, 0.4682], ["O", "4f", 0.3126, 0.5449, 0.1237]], "relaxed_in": "r²SCAN", "starting_structure": "a calculated one from the Alexandria database"}, "ground_state": {"method": "r²SCAN", "program": "dft", "energy_above_hull_meV_per_atom": 0, "magnetic_order": "none"}, "notes_on_the_results": {"notes": ["The cheapest pair is La–Ta2 (3.69 Å), whose exchange takes 5.00 eV.", "The mean distance to the atoms that were nearest to each site goes from 2.54 to 2.24 Å with Ta on La's site (8 O, which end at 1.89 to 2.81 Å) and from 1.96 to 2.40 Å with La on Ta2's site (5 O, which end at 2.25 to 2.49 Å). Those atoms are each site's nearest before the swap, and needn't be so afterwards. The distances that shorten by 0.4 Å or more, to under 3.6 Å, are 1 O–Ta from 2.56 to 1.89 Å, 1 O–Ta from 2.49 to 2.01 Å, 1 O–Ta from 3.65 to 2.11 Å, 2 O–Ta from 2.53 to 2.13 Å, 2 La–O from 3.75 to 3.09 Å, 1 La–O from 3.86 to 3.10 Å and 15 more, which may include new bonds. In all, 1 La and 3 O move by 0.6 to 1.3 Å.", "The crystal's gap in r²SCAN is 3.67 eV, and the swap leaves no level deep in it, and no free electrons or holes. Its filled levels lie up to about 0.2 eV above the valence band.", "The swap is set against the supercell relaxed without it, which lies 0.03 eV under the undistorted crystal. A learned potential (PET-OMat) gave DFT its first guesses, and found no other low minimum by pushing the atoms around this pair, leaving aside any in which it goes back. Also relaxed: La–Ta2 (3.54 Å), 0.37 eV higher; La–Ta1 (4.04 Å), 0.88 eV higher."]}, "run_times": {"this_property": ["The learned potential PET-OMat, relaxations of a supercell with an antisite pair (104 atoms, 3 defect positions): 2.8 min on 16 vCPUs (AMD EPYC).", "r²SCAN relaxation in a fixed cell, 4 runs (104 atoms, 9 k-points): from 65 s (7 steps) to 94 s (9 steps) on 16 vCPUs (AMD EPYC), summing to 5.2 min.", "r²SCAN single point, 8 runs (104 atoms): from 43 s (12 k-points) to 89 s (9 k-points, spin-polarised) on 16 vCPUs (AMD EPYC), summing to 9.6 min.", "r²SCAN single point, 2 runs (26 atoms): 14 s (36 k-points) and 19 s (48 k-points) on 4 vCPUs (AMD EPYC).", "Together these used 4.7 vCPU-hours.", "Its runs, timed or not, include those on the perfect crystal."]}}